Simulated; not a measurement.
{"formula": "Y2RuGeSi", "space_group": "C2/m", "property": "relaxed structure and formation energy", "method": {"name": "r²SCAN", "program": "dft", "known_error": "On alloys and other crystals with few anions or none in our tests, it missed measured formation enthalpies by 0.05 eV per atom and volumes by 1.5% on average. Its competing phases and elements may have used any of our builds. Put on one zero, their energies agreed within 0.13 meV per atom in nine of ten, but about one magnetic run in fifty ended in another state."}, "notes": ["A learned potential took the relaxation's first steps, and DFT finished it. No distortion of lower symmetry was looked for, except any that an order of spins or orbitals brings, so the crystal may be unstable against one.", "The hull is built from a list of measured and predicted phases of these elements, in the same method. Most of those were relaxed by a learned potential and then loosely by DFT, which in a few left the potential's cell as it was.", "In our tests the cohesive energies of 22 transition metals missed by 0.4 eV per atom on average, and a compound carries its elements' errors in proportion.", "The states at the Fermi level are averaged over about 0.1 eV.", "A label such as Y1 counts that element's sites, in the structure's order.", "Our list of phases has no other structure of this formula, so none was compared."], "caution": "Some of these results are doubtful; see the notes after them.", "structure": {"cell": {"a": 10.747, "b": 4.276, "c": 10.082, "beta": 118.85}, "sites": [["Y", "4i", 0.0013, 0, 0.1767], ["Y", "4i", 0.1845, 0, 0.6063], ["Ru", "4i", 0.2746, 0, 0.1308], ["Ge", "4i", 0.3526, 0, 0.9345], ["Si", "4i", 0.4984, 0, 0.6237]], "relaxed_in": "r²SCAN", "before_relaxation": {"source": "a calculated one from the Open Quantum Materials Database", "space_group": "C2/m", "cell": {"a": 10.779, "b": 4.285, "c": 10.097, "beta": 118.78}, "sites": [["Y", "4i", 0.0032, 0, 0.1782], ["Y", "4i", 0.1834, 0, 0.607], ["Ru", "4i", 0.2757, 0, 0.1325], ["Ge", "4i", 0.3539, 0, 0.9345], ["Si", "4i", 0.4964, 0, 0.6229]]}}, "values": {"formation_energy_eV_per_atom": -0.854, "energy_above_hull_meV_per_atom": 119, "cohesive_energy_eV_per_atom": 5.47, "band_gap_eV": 0.0, "states_at_fermi_level_per_eV_per_atom": 0.49, "unenhanced_sommerfeld_coefficient_mJ_per_K2_per_mol_of_atoms": 1.16, "density_g_per_cm3": 6.21, "volume_Å3_per_atom": 20.29, "magnetic_order": "ferromagnetic", "kind_of_order_is_decided_in_this_method": false, "net_moment_μB_per_formula_unit": 0.2, "dimensions_of_bonding": 3, "is_polar": false, "nearest_neighbours_Å": {"Ru–Ge": 2.45, "Ru–Si": 2.5, "Y–Ge": 2.91, "Y–Si": 2.93}, "neighbours": {"Y1": "2 Si at 2.93 Å, 5 Ge (2 at 3.05, 2 at 3.16 and 1 at 3.41 Å), 4 Ru (1 at 3.09, 2 at 3.10 and 1 at 3.19 Å) and 5 Y at 3.55 to 3.80 Å", "Y2": "1 Ge at 2.91 Å, 5 Si (2 at 2.99, 2 at 3.07 and 1 at 3.29 Å), 2 Ru at 3.27 Å and 7 Y at 3.48 to 3.80 Å", "Ru": "3 Ge (2 at 2.45 and 1 at 2.49 Å), 1 Si at 2.50 Å, 6 Y at 3.09 to 3.27 Å and 2 Ru at 3.23 Å", "Ge": "3 Ru (2 at 2.45 and 1 at 2.49 Å), 1 Ge at 2.78 Å and 5 Y (1 at 2.91, 2 at 3.05 and 2 at 3.16 Å) [1 more Y at 3.41 Å]", "Si": "1 Ru at 2.50 Å, 1 Si at 2.51 Å (Ru–Si–Si 121°) and 7 Y at 2.93 to 3.29 Å"}, "shortest_distances_of_other_pairs_Å": {"Ge–Si": 3.94}, "lowest_mixture_of_other_formulas": [{"formula": "Y4Ge3", "space_group": "I-43d", "share_of_atoms": 0.467, "formation_energy_eV_per_atom": -1.013, "structure_is_by_analogy": true}, {"formula": "YRu2Si2", "space_group": "I4/mmm", "share_of_atoms": 0.333, "formation_energy_eV_per_atom": -0.97, "structure_is_from": "the Materials Project"}, {"formula": "YRuSi", "space_group": "P4/nmm", "share_of_atoms": 0.2, "formation_energy_eV_per_atom": -0.886, "structure_is_by_analogy": true}], "energy_above_that_mixture_meV_per_atom": 119}, "notes_on_the_results": {"notes": ["The formation energy is relative to hcp Y (ferromagnetic in r²SCAN, unlike the real metal; the moments lower that metal by about 40 meV per Y atom), hcp Ru, diamond Ge and diamond Si.", "The magnetic order is undecided, since the lowest states are too close to rank with confidence. DFT often gives a metal weak moments that the real one lacks, so this one's may not be real."]}, "run_times": {"relaxation_and_ground_state": ["The learned potential PET-MAD, first guess at the structure, which DFT may not use (10 atoms): 13 s on 4 vCPUs (AMD EPYC).", "r²SCAN single point, 2 runs (10 atoms): 15 s (160 k-points, light settings) and 30 s (72 k-points, spin-polarised) on 4 vCPUs (Intel Xeon).", "r²SCAN single point, 9 runs: from 6 s (10 atoms, 160 k-points, spin-polarised, light settings) to 84 s (20 atoms, 80 k-points, spin-polarised, light settings) on 16 vCPUs, summing to 5.3 min.", "r²SCAN relaxation, 2 runs (10 atoms, 225 k-points, 6 steps): 9 s and 46 s (spin-polarised) on 16 vCPUs.", "r²SCAN single point with band energies (10 atoms, 480 k-points, bands at 315 k-points, spin-polarised): 57 s on 16 vCPUs (Intel Xeon).", "Together these used 2.0 vCPU-hours."]}}